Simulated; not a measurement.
{"formula": "Mn13Fe3O32", "space_group": "C2/m", "property": "relaxed structure and formation energy", "method": {"name": "r²SCAN+U (U = 1.7 eV on Mn and 2.5 eV on Fe)", "program": "dft", "known_error": "On oxides and halides with a U in our tests, it missed measured formation enthalpies by 0.03 eV per atom and volumes by 1% on average. Its competing phases and elements may have used any of our builds. Put on one zero, their energies agreed within 0.13 meV per atom in nine of ten, but about one magnetic run in fifty ended in another state."}, "notes": ["A learned potential took the relaxation's first steps, and DFT finished it. No distortion of lower symmetry was looked for, except any that an order of spins or orbitals brings, so the crystal may be unstable against one.", "The hull is built from a list of measured and predicted phases of these elements, in the same method. Most of those were relaxed by a learned potential and then loosely by DFT, which in a few left the potential's cell as it was.", "The energies of the metals with a U, and of O₂, F₂ and Cl₂, each have a shift that is fitted to measured formation enthalpies.", "A label such as Mn1 counts that element's sites, in the structure's order.", "The formation energy is relative to Mn's fitted energy, Fe's fitted energy and O₂'s fitted energy.", "In our tests on oxides, the gap in r²SCAN with a U missed measured ones by 0.5 eV on average, and was about as often too wide as too narrow.", "r²SCAN+U can choose the wrong magnetic order, or give one to a crystal that really has none."], "caution": "Some of these results are doubtful; see the notes after them.", "structure": {"cell": {"a": 11.37, "b": 11.41, "c": 9.89, "beta": 125.5}, "sites": [["Mn", "2a", 0, 0, 0], ["Mn", "4f", 0.25, 0.25, 0.5], ["Mn", "4i", 0.2509, 0, 0.0008], ["Mn", "8j", 0.2513, 0.1252, 0.2506], ["Mn", "8j", 0.2501, 0.1249, 0.7502], ["Fe", "2b", 0, 0.5, 0], ["Fe", "4h", 0, 0.2495, 0.5], ["O", "4i", 0.1329, 0, 0.236], ["O", "4i", 0.1462, 0, 0.7646], ["O", "4i", 0.3553, 0, 0.2368], ["O", "4i", 0.3671, 0, 0.7638], ["O", "8j", 0.1327, 0.1107, 0.0146], ["O", "8j", 0.1306, 0.3902, 0.0135], ["O", "8j", 0.1311, 0.14, 0.5138], ["O", "8j", 0.1305, 0.3595, 0.5132], ["O", "8j", 0.1325, 0.2497, 0.736], ["O", "8j", 0.1463, 0.2498, 0.2641]], "relaxed_in": "r²SCAN+U (U = 1.7 eV on Mn and 2.5 eV on Fe)", "before_relaxation": {"source": "a calculated one from the Materials Project", "space_group": "C2/m", "cell": {"a": 11.79, "b": 11.687, "c": 10.126, "beta": 124.93}, "sites": [["Mn", "2a", 0, 0, 0], ["Mn", "4f", 0.25, 0.25, 0.5], ["Mn", "4i", 0.2496, 0, 0.0002], ["Mn", "8j", 0.2497, 0.125, 0.2497], ["Mn", "8j", 0.25, 0.1253, 0.7499], ["Fe", "2b", 0, 0.5, 0], ["Fe", "4h", 0, 0.2499, 0.5], ["O", "4i", 0.1331, 0, 0.2346], ["O", "4i", 0.1486, 0, 0.7658], ["O", "4i", 0.3522, 0, 0.2348], ["O", "4i", 0.3648, 0, 0.7617], ["O", "8j", 0.1333, 0.1093, 0.0157], ["O", "8j", 0.1352, 0.3888, 0.016], ["O", "8j", 0.1374, 0.1379, 0.5175], ["O", "8j", 0.1365, 0.3615, 0.5164], ["O", "8j", 0.138, 0.2495, 0.7418], ["O", "8j", 0.148, 0.2499, 0.2653]]}}, "values": {"formation_energy_eV_per_atom": -1.637, "energy_above_hull_meV_per_atom": 120, "band_gap_eV": 1.82, "density_g_per_cm3": 4.43, "volume_Å3_per_atom": 10.88, "magnetic_order": "ferromagnetic", "kind_of_order_is_decided_in_this_method": true, "net_moment_μB_per_formula_unit": 45.0, "dimensions_of_bonding": 3, "is_polar": false, "nearest_neighbours_Å": {"Fe–O": 1.89, "Mn–O": 1.9}, "neighbours": {"Mn1, Mn2, Mn3, Mn4 and Mn5": "6 O at 1.90 to 1.91 Å [MnO₆ octahedron, angles 82 to 98°]", "Fe1 and Fe2": "6 O at 1.89 to 1.91 Å [FeO₆ octahedron, angles 83 to 97°]", "O1, O2, O3, O5 and O10": "3 Mn at 1.91 Å", "O4, O6, O7, O8 and O9": "2 Mn at 1.90 to 1.91 Å and 1 Fe at 1.89 to 1.91 Å"}, "shortest_distances_of_other_pairs_Å": {"Mn–Fe": 2.83, "Mn–Mn": 2.85}, "lowest_mixture_of_other_formulas": [{"formula": "MnO2", "space_group": "P4_2/mnm", "share_of_atoms": 0.812, "formation_energy_eV_per_atom": -1.836, "structure_is_from": "the Materials Project"}, {"formula": "Fe2O3", "space_group": "R-3c", "share_of_atoms": 0.156, "formation_energy_eV_per_atom": -1.703, "structure_is_from": "the Materials Project"}, {"formula": "O2", "share_of_atoms": 0.031}], "energy_above_that_mixture_meV_per_atom": 120}, "notes_on_the_results": {"notes": ["Through its 6 O, Mn1 shares edges with 6 Mn. Through their 6 O, Mn2 and Mn5 each share edges with 4 Mn and 2 Fe. Through their 6 O, Mn3 and Mn4 each share edges with 5 Mn and 1 Fe. Through its 6 O, each Fe shares edges with 6 Mn.", "No other structure of this formula was found to lie lower.", "Occupations of the d shells' natural orbitals, out of 1 for each spin, with U = 2.5 eV on Fe and 1.7 eV on Mn: Mn1, majority 0.99 × 3, 0.51 × 2 and minority 0.32 × 2, 0.13, 0.10 × 2; Mn2, majority 0.99 × 3, 0.51 × 2 and minority 0.32 × 2, 0.13, 0.11, 0.10; Mn3, majority 0.99 × 3, 0.51 × 2 and minority 0.32 × 2, 0.13, 0.10 × 2; Mn4, majority 0.99 × 3, 0.51 × 2 and minority 0.33, 0.32, 0.13, 0.10 × 2. Other sites are left out.", "The electrons with a U may settle in several states, and this is the lowest that a search found in this cell.", "Whether the band gap is direct is left open, since the calculated cell is nearly 16 copies of a smaller one, whose bands it folds together."]}, "run_times": {"relaxation_and_ground_state": ["The learned potential PET-OMat, first guess at the structure, which DFT may not use (48 atoms): 15 s on 4 vCPUs (Intel Xeon).", "r²SCAN+U single point, 116 runs (spin-polarised): from 9 s (48 atoms, 12 k-points, light settings) to 9.7 min (48 atoms, 384 k-points) on 16 vCPUs, summing to 95 min.", "r²SCAN+U single point (48 atoms, 16 k-points, light settings): 40 s on 4 vCPUs (Intel Xeon).", "r²SCAN+U search for the lowest filling of the orbitals, 4 runs (48 atoms, 9 k-points, spin-polarised, light settings): 27 s to 4.7 min each on 16 vCPUs, summing to 9.0 min.", "r²SCAN+U relaxation, 5 runs (48 atoms, spin-polarised): from 67 s (75 k-points, 5 steps) to 8.0 min (75 k-points, 10 steps) on 16 vCPUs (Intel Xeon), summing to 18 min.", "r²SCAN+U single point with band energies, 3 runs (48 atoms, 75 k-points, spin-polarised): from 49 s (bands at 10 k-points) to 1.9 min (bands at 69 k-points) on 16 vCPUs (Intel Xeon), summing to 3.6 min.", "Together these used 34 vCPU-hours."]}}